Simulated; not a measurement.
{"title": "HCl splitting its H–Cl bond, from starts over Ti and O, on fluorinated anatase TiO₂(001), with 4.7 terminal F per nm²", "sort": "an etchant's dissociation", "process": "chemical etching, by neutral molecules or atoms in a vacuum, with no ions, light or solvent", "equation": "the surface + HCl(g) → Cl (on 1 Ti) + H (on 1 O), with the surface's Ti100–F112 formed", "notation": "A star marks an atom that is bound to the rest of the solid, a dot a dangling bond, and (g) one molecule or atom in the gas.", "surface": "fluorinated anatase TiO₂(001), with 4.7 terminal F per nm².", "molecules": ["HCl, hydrogen chloride"], "series": [{"series": "A molecule parts over two of the surface's atoms (the proton's relay: none; the surface: fluorinated anatase TiO₂(001), with 4.7 terminal F per nm²; the atoms to which its halves are drawn: Ti and O)", "what_changes": "the etchant", "here": "HCl"}, {"series": "A molecule parts over two of the surface's atoms (the etchant: HCl; the proton's relay: none; the atoms to which its halves are drawn: a cation and O)", "what_changes": "the surface and its site", "here": "fluorinated anatase TiO₂(001), with 4.7 terminal F per nm²; Ti and O"}], "method": {"slab": "The slab was cut from the bulk crystal, with 4 trilayers, of which the lowest 2 are held. In every third row of its Ti–O–Ti bridges each O was exchanged for two F, at places that were sought with the learned potential PET-MAD and ranked in r²SCAN+rVV10. Its back has the same ending, which is held too. For this record DFT relaxed all but the 57 held atoms of the slab's 114 (Ti₃₆O₆₆F₁₂), in a periodic cell of 11.33 by 11.33 Å at 90° (1.28 nm²) that is 25 Å high.", "dft": "Plane-wave PAW DFT, with a cutoff of 570 eV (around which the plane waves fade out), a 2×2 mesh of k-points shifted from Γ by 0.5 and 0.5 of a step, Gaussian smearing of 0.01 eV and a dipole correction. Each gas is one molecule in a box, at the same cutoff. Structures were converged on r²SCAN+rVV10's own forces, to 0.03 eV/Å unless a doubt says otherwise, by our optimiser, in which a learned potential only chooses the next point. Each energy is then a single point with a search for lower electronic states, magnetic ones included. The values in HSE06-D3(BJ), rev-vdW-DF2, RPBE and ωB97M-V are such single points on r²SCAN+rVV10's structures, and not those methods' own minima or saddles. RPBE has no dispersion term, so can put a state that dispersion binds, as it does a large adsorbed molecule, far too high.", "search": "Paths were searched with the potential PET-MAD (PET-MAD-S 1.6, learned from r²SCAN without spin), with D3(BJ) added. From 3 choices of reacting atoms it relaxed 112 poses with the bonds half made, tried to climb from 16 of them to saddles, and drove the bonds from 10 other starts, and found 26 paths, repeats included. 5 of the lowest paths were then tried in DFT. The record gives one that runs downhill from the gas if there is one, and otherwise the lowest, preferring those without side reactions. Each saddle has a negative curvature in DFT, and was followed down on both sides. A lower path, or another reaction altogether, may exist. Any barrier between the gas and the path's start wasn't searched for in DFT. Beside those counts, a second search from 40 new starts, with another learned potential, offered DFT two further paths. The path that is given came from it. DFT also relaxed an adsorbed form that an earlier search had met on this surface, for this step or another. That gave the adsorbed complex.", "zero_point_terms": "They are harmonic, from the vibrations of 9 atoms at and around the reacting bonds, with all the others held.", "warnings": "The optimiser's points go through the program's interface for dynamics, which can warn of a trajectory's energy whenever the search jumps to an unrelated structure. A real change of electronic state at a given structure shows against its single point, and is then listed as a doubt."}, "known_errors": ["This sort of step hasn't been checked against measurements. Where 17 saddles from the same search were set against experiments, mostly for small molecules on silicon and metals, r²SCAN+rVV10's energy from the gas was off by 0.38 eV on average (70% of their mean size), and too low in 16.", "In a random 44 steps with a whole barrier, a harder search from another seed moved that by a mean 0.04 eV (3%), and lowered no highest saddle by over 0.05 eV, but in two it found only a barrier 0.3 or 0.5 eV (5 or 48%) higher. Of eight with a partial or stray path, it lowered one by 1.05 eV (75% of those barriers' mean). Of 11 with no barrier, it gave a saddle in one. ", "Energies are electronic ones, extrapolated to no smearing, with no zero-point, thermal or entropy terms and no spin–orbit coupling. They hold for this slab and coverage, and the slab's size wasn't varied for this case."], "doubts": ["Some of these results are doubtful; see the notes after them."], "reacting_bonds": {"mechanism_searched": "The molecule's Cl is drawn towards Ti, but may end elsewhere. Its H is drawn towards O, but may end elsewhere.", "site_and_mechanism": "over two bonded atoms", "bonds_to_break": ["Cl115–H116"], "pairs_that_the_search_drew_together": ["Ti94–Cl115", "O106–H116"]}, "outcome": "One saddle was found on the path.", "values": [{"quantity": "barrier", "definition": "The energy of the saddle less that of the adsorbed complex. The path itself starts 0.20 eV above the latter, and no barrier between those two was calculated.", "eV": {"r²SCAN+rVV10": 0.36, "HSE06-D3(BJ)": 0.3, "rev-vdW-DF2": 0.34, "RPBE": 0.26, "ωB97M-V": 0.39}, "agreement": "The slab's 4 methods with dispersion span 0.09 eV, or 25% of r²SCAN+rVV10's value.", "zero_point_term_to_add_eV": {"r²SCAN+rVV10": -0.05}}, {"quantity": "saddle's energy from the gas", "definition": "The energy of the saddle less that of the reactants apart. It's negative where the saddle lies below the gas's level.", "eV": {"r²SCAN+rVV10": -0.11, "HSE06-D3(BJ)": 0.01, "rev-vdW-DF2": 0.02, "RPBE": 0.63, "ωB97M-V": 0.03}, "agreement": "The slab's 4 methods with dispersion lie on both sides of zero, and span 0.14 eV, or 127% of r²SCAN+rVV10's value. RPBE, without dispersion, has the opposite sign to r²SCAN+rVV10.", "zero_point_term_to_add_eV": {"r²SCAN+rVV10": -0.01}}, {"quantity": "reverse barrier", "definition": "The energy of the saddle less that of the path's end.", "eV": {"r²SCAN+rVV10": 0.57, "HSE06-D3(BJ)": 0.61, "rev-vdW-DF2": 0.45, "RPBE": 0.39, "ωB97M-V": 0.65}, "agreement": "The slab's 4 methods with dispersion span 0.20 eV, or 35% of r²SCAN+rVV10's value.", "zero_point_term_to_add_eV": {"r²SCAN+rVV10": -0.12}}, {"quantity": "largest rise", "definition": "Each method's own largest rise from one state to a later one, between the reactants and the products, among the states that it calculated. In r²SCAN+rVV10 it's from the adsorbed complex to the saddle.", "eV": {"r²SCAN+rVV10": 0.36, "HSE06-D3(BJ)": 0.3, "rev-vdW-DF2": 0.34, "RPBE": 0.63, "ωB97M-V": 0.39}, "agreement": "The slab's 4 methods with dispersion span 0.09 eV, or 25% of r²SCAN+rVV10's value.", "zero_point_term_to_add_eV": {"r²SCAN+rVV10": -0.05}}, {"quantity": "adsorption energy", "definition": "The energy of the adsorbed complex less that of the reactants apart. It's negative where the gas binds, before it reacts. Only places near the reacting sites were searched.", "eV": {"r²SCAN+rVV10": -0.47, "HSE06-D3(BJ)": -0.29, "rev-vdW-DF2": -0.32, "RPBE": 0.37, "ωB97M-V": -0.36}, "agreement": "The slab's 4 methods with dispersion agree on the sign, and span 0.18 eV, or 38% of r²SCAN+rVV10's value. RPBE, without dispersion, has the opposite sign to r²SCAN+rVV10.", "zero_point_term_to_add_eV": {"r²SCAN+rVV10": 0.03}}, {"quantity": "reaction energy", "definition": "The energy of the path's end less that of the reactants apart. It's negative where the step releases energy. The product is the minimum in which this path ends, and may not be the lowest.", "eV": {"r²SCAN+rVV10": -0.68, "HSE06-D3(BJ)": -0.6, "rev-vdW-DF2": -0.43, "RPBE": 0.25, "ωB97M-V": -0.62}, "agreement": "The slab's 4 methods with dispersion agree on the sign, and span 0.25 eV, or 37% of r²SCAN+rVV10's value. RPBE, without dispersion, has the opposite sign to r²SCAN+rVV10.", "zero_point_term_to_add_eV": {"r²SCAN+rVV10": 0.11}}, {"quantity": "reaction energy to the lowest product found", "definition": "The energy of the same bond's splitting, to the lowest product of a separate search over sites and conformers, which a learned potential proposed and DFT relaxed. No path to that product was calculated. This case's series take this value. Its route or site: over two bonded atoms. In it Ti94 is bonded to O106, O86, O85, O76, O104 and Cl115; O104 is bonded to H116, Ti99 and Ti94; Cl115 is bonded to Ti94; H116 is bonded to O104. The lowest product also has Ti100–F112 formed, which its energy includes.", "eV": {"r²SCAN+rVV10": -0.75, "HSE06-D3(BJ)": -0.67, "rev-vdW-DF2": -0.54, "RPBE": 0.08, "ωB97M-V": -0.7}, "agreement": "The slab's 4 methods with dispersion agree on the sign, and span 0.21 eV, or 28% of r²SCAN+rVV10's value. RPBE, without dispersion, has the opposite sign to r²SCAN+rVV10."}], "rate_constants": {"about": "log₁₀ of rates in s⁻¹ over one saddle at one site, by harmonic transition-state theory. Each takes its method's energies, and r²SCAN+rVV10's quantum vibrations of the atoms that the zero-point terms cover, with those under 50 cm⁻¹ raised to that. The spread is that of the methods with dispersion. It isn't the whole error, since tunnelling, other paths, anharmonic motion and the other atoms' entropy are left out. None is given where a barrier is too low for the theory, or from a molecule that the method binds by under 3kT. They haven't been checked against measurements, and aren't rates of growth or etching.", "tables": [{"of": "From the gas over the saddle. It's for a free site and an ideal gas at 1 Torr, and holds while adsorbed molecules mostly desorb again. None is given where they would mostly fill the site.", "rates": [{"celsius": 25, "log10_per_second": {"r²SCAN+rVV10": null, "HSE06-D3(BJ)": 3.0, "rev-vdW-DF2": 2.9, "RPBE": -7.5, "ωB97M-V": 2.6}}, {"celsius": 250, "log10_per_second": {"r²SCAN+rVV10": 4.2, "HSE06-D3(BJ)": 3.0, "rev-vdW-DF2": 3.0, "RPBE": -3.0, "ωB97M-V": 2.8}, "spread_in_decades": 1.4}, {"celsius": 600, "log10_per_second": {"r²SCAN+rVV10": 3.9, "HSE06-D3(BJ)": 3.2, "rev-vdW-DF2": 3.2, "RPBE": -0.4, "ωB97M-V": 3.1}, "spread_in_decades": 0.8}]}, {"of": "From the adsorbed complex over the saddle. The molecule can desorb instead, so this doesn't rank gases by how readily they react.", "rates": [{"celsius": 25, "log10_per_second": {"r²SCAN+rVV10": 7.4, "HSE06-D3(BJ)": 8.5, "rev-vdW-DF2": 7.9, "RPBE": null, "ωB97M-V": 6.9}, "spread_in_decades": 1.6}, {"celsius": 250, "log10_per_second": {"r²SCAN+rVV10": 9.9, "HSE06-D3(BJ)": 10.5, "rev-vdW-DF2": 10.1, "RPBE": null, "ωB97M-V": 9.6}, "spread_in_decades": 0.9}, {"celsius": 600, "log10_per_second": {"r²SCAN+rVV10": 11.2, "HSE06-D3(BJ)": 11.5, "rev-vdW-DF2": 11.3, "RPBE": null, "ωB97M-V": 11.0}, "spread_in_decades": 0.5}]}, {"of": "Backwards from the path's end over the saddle.", "rates": [{"celsius": 25, "log10_per_second": {"r²SCAN+rVV10": 5.1, "HSE06-D3(BJ)": 4.3, "rev-vdW-DF2": 7.0, "RPBE": 8.1, "ωB97M-V": 3.6}, "spread_in_decades": 3.4}, {"celsius": 250, "log10_per_second": {"r²SCAN+rVV10": 8.4, "HSE06-D3(BJ)": 8.0, "rev-vdW-DF2": 9.5, "RPBE": 10.1, "ωB97M-V": 7.6}, "spread_in_decades": 1.9}, {"celsius": 600, "log10_per_second": {"r²SCAN+rVV10": 10.2, "HSE06-D3(BJ)": 10.0, "rev-vdW-DF2": 10.9, "RPBE": 11.3, "ωB97M-V": 9.7}, "spread_in_decades": 1.2}]}]}, "states": {"about": "All of these are r²SCAN+rVV10's, unless a key names another method. An atom's number is its place in the cell, and a bonded neighbour is any atom within about 1.3 times the sum of the covalent radii, which at a saddle can be a mere contact. Energies count from the surface before the step, with any arriving gas far away. An imaginary wavenumber is from DFT's curvature along a direction that the optimiser's model gave, so its size is a lower limit. Stiff vibrations are the harmonic ones above 1300 cm⁻¹, of the atoms around the reacting bonds alone. A slab's gap and edges are those of the whole thin slab at its k-points, surface states and underside included, so they aren't the material's own. Those points omit Γ, so they can overstate even the slab's gap, and serve only to compare states. Where a molecule has no bound empty level, its LUMO is a state of its box. The dipole is the whole cell's, and is positive where its positive end is on top.", "in_order": [{"state": "the surface before the step", "is": "a minimum", "bonded_neighbours_Å": {"Ti94": "O106 1.82, O104 1.82, O76 1.91, O86 1.92, O85 1.92", "O106": "Ti100 1.79, Ti94 1.82"}, "bader_charges_e": {"Ti94": 2.32, "O106": -1.08}, "gap_eV": {"r²SCAN+rVV10": 3.14, "HSE06-D3(BJ)": 4.29}, "band_edges_from_the_vacuum_eV": {"r²SCAN+rVV10": {"highest_filled": -8.92, "lowest_empty": -5.79}, "HSE06-D3(BJ)": {"highest_filled": -9.75, "lowest_empty": -5.46}}, "dipole_e_Å": -0.01}, {"state": "the arriving gas", "is": "a molecule of HCl", "lengths_Å": {"Cl115–H116": 1.28}, "stiff_vibrations_per_cm": [2973], "bonded_neighbours_Å": {"Cl115": "H116 1.28", "H116": "Cl115 1.28"}, "bader_charges_e": {"Cl115": -0.29, "H116": 0.29}, "homo_lumo_gap_eV": {"r²SCAN+rVV10": 7.77, "HSE06-D3(BJ)": 8.29}}, {"state": "the adsorbed complex", "is": "a minimum off the path, the lowest that was found with the gas whole, which may lie at another site", "energy_eV": -0.47, "lengths_Å": {"Cl115–H116": 1.33, "Cl115–Ti100": 2.59, "H116–F112": 1.63}, "stiff_vibrations_per_cm": [2255], "bonded_neighbours_Å": {"Ti100": "O106 1.85, O79 1.91, O89 1.94, O91 1.94, F111 1.97, Cl115 2.59", "F112": "Ti99 1.83", "Cl115": "H116 1.33, Ti100 2.59", "H116": "Cl115 1.33"}, "bader_charges_e": {"Ti100": 2.36, "F112": -0.66, "Cl115": -0.39, "H116": 0.46, "sum over the atoms from the gas": 0.07}, "gap_eV": {"r²SCAN+rVV10": 2.99, "HSE06-D3(BJ)": 4.12}, "dipole_e_Å": 0.26, "other_bonds_since_the_reactants": "Ti99–F111 and Ti100–Cl115 formed"}, {"state": "the path's start", "is": "a minimum", "energy_eV": -0.27, "lengths_Å": {"Cl115–H116": 1.31, "Ti94–Cl115": 2.7, "O106–H116": 2.41}}, {"state": "the saddle", "is": "a saddle", "energy_eV": -0.11, "lengths_Å": {"Cl115–H116": 1.37, "Ti94–Cl115": 2.64, "O106–H116": 1.53}, "imaginary_wavenumber_per_cm": 339, "stiff_vibrations_per_cm": [1953], "bonded_neighbours_Å": {"Ti94": "O104 1.83, O85 1.92, O86 1.92, O76 1.95, O106 1.98, Cl115 2.64", "O106": "Ti100 1.77, Ti94 1.98", "Cl115": "H116 1.37, Ti94 2.64", "H116": "Cl115 1.37"}, "bader_charges_e": {"Ti94": 2.34, "O106": -1.11, "Cl115": -0.43, "H116": 0.45, "sum over the atoms from the gas": 0.02}, "gap_eV": {"r²SCAN+rVV10": 3.0, "HSE06-D3(BJ)": 4.13}, "dipole_e_Å": 0.09, "other_bonds_since_the_reactants": "Ti100–F112 formed"}, {"state": "the path's end", "is": "a minimum", "energy_eV": -0.68, "lengths_Å": {"Cl115–H116": 2.11, "Ti94–Cl115": 2.3, "O106–H116": 0.98}, "stiff_vibrations_per_cm": [3433], "bonded_neighbours_Å": {"Ti94": "O104 1.80, O85 1.93, O86 1.93, O76 2.11, O106 2.11, Cl115 2.30", "O106": "H116 0.98, Ti100 1.89, Ti94 2.11", "Cl115": "Ti94 2.30", "H116": "O106 0.98"}, "bader_charges_e": {"Ti94": 2.32, "O106": -1.21, "Cl115": -0.58, "H116": 0.62, "sum over the atoms from the gas": 0.05}, "gap_eV": {"r²SCAN+rVV10": 2.72, "HSE06-D3(BJ)": 3.72}, "dipole_e_Å": -0.06, "other_bonds_since_the_reactants": "Ti100–F112 formed"}]}, "structures": {"about": "Positions in Å of the reacting groups and the atoms that hold them, with the vacuum along +z. The minima and saddles are r²SCAN+rVV10's. The slab is periodic in its plane, so two bonded atoms may be printed a cell apart.", "the path's start": "O76 3.77 2.03 12.61; O85 1.89 1.96 14.17; O86 5.65 1.96 14.17; Ti94 3.77 2.01 14.55; Ti100 3.77 -1.62 14.71; O104 3.77 3.77 15.15; O106 3.77 0.11 14.64; Cl115 3.77 1.44 17.19; H116 3.77 0.13 17.04", "the saddle": "O76 3.77 1.97 12.62; O85 1.90 1.94 14.18; O86 5.64 1.94 14.18; Ti94 3.77 2.04 14.57; Ti100 3.77 -1.68 14.77; O104 3.77 3.80 15.06; O106 3.77 0.09 14.90; Cl115 3.76 1.61 17.17; H116 3.77 0.50 16.38", "the path's end": "O76 3.77 1.90 12.62; O85 1.91 1.95 14.20; O86 5.62 1.95 14.20; Ti94 3.77 2.10 14.72; Ti100 3.77 -1.88 14.72; O104 3.77 3.88 14.94; O106 3.77 0.00 14.94; Cl115 3.77 1.88 17.01; H116 3.77 0.07 15.91"}, "notes_on_the_results": {"doubts": ["The spacing of the opened rows is this cell's, and the slab leaves out the real clean face's reconstruction."]}, "run_times": ["search for the step's paths with the learned potential PET-MAD and D3(BJ) (116 atoms): 1,508 s on 16 vCPUs (AMD EPYC).", "starts for a second search with the learned potential PET-MAD and D3(BJ) (116 atoms): 322 s on 8 vCPUs (Intel Xeon).", "searches for saddles and their ends with a learned potential, and not DFT (116 atoms): 78 s on one shared H100.", "single points on a second search's paths with the learned potential PET-MAD and D3(BJ) (116 atoms): 129 s on 4 vCPUs (AMD EPYC).", "r²SCAN+rVV10 relaxation, with the learned potential PET-MAD choosing the steps, 9 runs (114 to 116 atoms): 101 to 601 s each on 16 vCPUs (AMD EPYC, AMD EPYC 9755, Intel Xeon).", "r²SCAN+rVV10 single point, with a search for lower electronic states, 12 runs (114 to 116 atoms): 216 to 992 s each on 16 vCPUs (AMD EPYC, AMD EPYC 9755, Intel Xeon, Intel Xeon Platinum 8259CL).", "r²SCAN+rVV10 relaxation of a molecule in the DFT code, with the learned potential PET-MAD choosing the steps (2 atoms): 14 s on 8 vCPUs (AMD EPYC).", "r²SCAN+rVV10 single point of a molecule in the DFT code, with a search for lower electronic states (2 atoms): 14 s on 8 vCPUs (AMD EPYC).", "r²SCAN+rVV10 search for saddles and their ends in the DFT code, with the learned potential PET-MAD choosing the steps (116 atoms): 1,615 s on 16 vCPUs (Intel Xeon).", "search for the lowest product with the learned potential PET-MAD and D3(BJ) (116 atoms): 464 s on 16 vCPUs (AMD EPYC).", "rev-vdW-DF2 single point, with a search for lower electronic states, 2 runs (114 to 116 atoms): 136 to 297 s each on 16 vCPUs (AMD EPYC, Intel Xeon).", "RPBE single point, with a search for lower electronic states, 2 runs (114 to 116 atoms): 120 to 188 s each on 16 vCPUs (AMD EPYC, AMD EPYC 9755).", "HSE06-D3(BJ) single point, with a search for lower electronic states (116 atoms): 34 s on one H100.", "ωB97M-V single point, with a search for lower electronic states (116 atoms): 103 s on one H100.", "rev-vdW-DF2 single point of a molecule in the DFT code, with a search for lower electronic states (2 atoms): 11 s on 8 vCPUs (AMD EPYC).", "RPBE single point of a molecule in the DFT code, with a search for lower electronic states (2 atoms): 6 s on 8 vCPUs (AMD EPYC).", "HSE06-D3(BJ) single point of a molecule in the DFT code, with a search for lower electronic states (2 atoms): 11 s on 8 vCPUs (AMD EPYC).", "ωB97M-V single point of a molecule in the DFT code, with a search for lower electronic states (2 atoms): 27 s on 8 vCPUs (AMD EPYC).", "HSE06-D3(BJ) single point, with a search for lower electronic states (114 atoms): 1,104 s on 16 vCPUs (AMD EPYC).", "a run of the DFT code that needed more memory (114 atoms): 1,428 s on 16 vCPUs (Intel Xeon 6975P-C).", "ωB97M-V single point, with a search for lower electronic states (114 atoms): 3,265 s on 32 vCPUs (Intel Xeon).", "rev-vdW-DF2 single points on 3 structures in the DFT code, with a search for lower electronic states (116 atoms): 667 s on 16 vCPUs (AMD EPYC 9755).", "RPBE single points on 3 structures in the DFT code, with a search for lower electronic states (116 atoms): 653 s on 16 vCPUs (AMD EPYC 9755).", "HSE06-D3(BJ) single points on 3 structures in the DFT code, with a search for lower electronic states (116 atoms): 110 s on one H100.", "ωB97M-V single points on 3 structures in the DFT code, with a search for lower electronic states (116 atoms): 299 s on one H100.", "r²SCAN+rVV10 force constants by finite differences in the DFT code, 4 runs (114 to 116 atoms): 866 to 3,410 s each on 16 vCPUs (AMD EPYC, AMD EPYC 9755, Intel Xeon).", "r²SCAN+rVV10 force constants by finite differences in the DFT code (2 atoms): 23 s on 8 vCPUs (AMD EPYC)."]}